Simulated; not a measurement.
{"formula": "BaPd2In", "space_group": "P6_3/mmc", "property": "optical response and colour of a metal", "method": {"name": "r²SCAN", "program": "dft", "known_error": "In our tests on 21 metals, its reflectance near 633 nm missed the measured one by 4 percentage points in the median, but by 19 to 28 in copper, TiN and AuAl₂, and in an earlier test by 38 in VN."}, "notes": ["The spectrum is that of independent particles, without local fields or spin–orbit coupling. The free electrons' damping isn't calculated, but taken as 0.1 eV. The transitions between bands are smeared by 0.1 eV, and their lifetimes, which would smooth peaks and dips, are left out.", "A reflectance is a flat surface's at normal incidence, and the colour is that of its mirror reflection in daylight. They and ε are means over polarisations. The film is free-standing and has that mean ε, and the sunlight is AM1.5G. The sphere is far smaller than the wavelength, and a value for a range is a mean over photon energy.", "The lowest plasmon is taken as the first energy at which ε₁ rises through zero with an ε₂ under 2, or under 5 if that zero is sharp. The strongest peak of energy loss can lie far higher. Over 8 eV ε₁ often grazes zero, so the plasmon can be many eV wide, and another zero could have counted. Its energy hasn't been tested against measurement."], "values": {"unscreened_plasma_energy_of_free_electrons_eV": 4.7, "least_unscreened_plasma_energy_over_polarisations_eV": 2.26, "polarisation_of_plasmon_and_onset": "across c", "lowest_plasmon_eV": 8.78, "interband_onset_eV": null, "reflectance_percent": {"450 nm": 43, "550 nm": 45, "633 nm": 52, "650 nm": 53}, "permittivity_at_633_nm": {"ε1": -3.2, "ε2": 7.6}, "interband_ε2": {"0.5 eV": 55, "0.75 eV": 26, "1 eV": 13, "1.25 eV": 7.2, "1.5 eV": 5.7, "2 eV": 7.0, "3 eV": 6.1, "5 eV": 4.1}, "plasmonic_quality_−ε1/ε2_at_633_nm": 0.42, "colour_CIELAB": {"L*": 74, "a*": 2, "b*": 4, "C*": 5}, "sunlight_absorbed_by_an_opaque_piece_percent": 40, "daylight_through_a_10_nm_film_percent": 48, "width_of_hyperbolic_range_eV": 0.0, "absorption_of_a_small_sphere_in_water_um2_per_um3": {"400 to 700 nm": 29, "700 to 1350 nm": 7.2}, "mean_interband_ε2_from_800_to_2500_nm": 18}, "structure": {"cell": {"a": 4.664, "c": 11.061}, "sites": [["Ba", "2c", "1/3", "2/3", 0.25], ["Pd", "4f", "1/3", "2/3", 0.541], ["In", "2a", 0, 0, 0]], "relaxed_in": "r²SCAN", "starting_structure": "a calculated one from the Open Quantum Materials Database"}, "ground_state": {"method": "r²SCAN", "program": "dft", "energy_above_hull_meV_per_atom": 16, "magnetic_order": "none"}, "notes_on_the_results": {"notes": ["The free electrons' plasma energy is 4.70 eV (5.5 across c and 2.3 along c). The plasmon is given for light polarised across c, where the crystal conducts best. That polarisation's ε₁ first rises through zero at 6.07 eV, but with an ε₂ of 2.1 that is too damped to count as a plasmon. With such a loss a zero counts only if its width is under a fifth of its energy, and this one's width is 2.47 eV. The lowest zero that is sharp, or has little loss, is the plasmon at 8.78 eV.", "Up to 8 eV, the mean ε₂ of the transitions between bands has local peaks of 7.9 at 2.3 eV, 6.0 at 4.7 eV and 3.6 at 6.8 eV. For light polarised across c, the ε₂ of the transitions between bands is already over 1 at 0.3 eV, the lowest energy that is looked at, so no onset is given. A clear window, in which it stays under 1 just above the plasmon, is looked for only where the plasmon lies under 5 eV.", "At 633 nm, by axis, ε is −6.9 + 7.5i across c and 4.1 + 7.8i along c. Depending on the polarisation, it reflects 63% across c and 32% along c, a contrast of 31 points.", "Between 0.5 and 5 eV, a small sphere of it in water absorbs with its most prominent peak at 3.92 eV, where its cross-section for each volume is 78 μm² per μm³ and ε is −1.9 + 3.4i for the polarisation that absorbs most. By 5 eV that cross-section has risen further, to 100. The sphere's plasmon needs ε₁ near −3.5 and a small ε₂.", "From 1.23 eV to 3.98 eV, ε₁ is negative for one polarisation and positive for another, and that is the widest of several such stretches. But to count as hyperbolic it has to be larger in size than ε₂ in both, and no such range is 0.05 eV wide. Within that stretch it comes nearest at 1.68 eV, where ε is −9.3 + 6.4i across c and 4.9 + 7.6i along c.", "The remaining notes are on the crystal's structure and ground state.", "The crystal lies 16 meV per atom above another structure of this formula, one from OQMD in space group Pmmn."]}, "run_times": {"this_property": ["r²SCAN single point with independent-particle optics (8 atoms, 400 k-points, 149 bands, k·p interpolation between the k-points): 2.7 min on 4 vCPUs (Intel Xeon)."]}}